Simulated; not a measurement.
{"formula": "Tl2TeSe4", "space_group": "C2/m", "property": "electric field gradients and quadrupole couplings", "method": {"name": "r²SCAN+rVV10", "program": "dft", "known_error": "In our tests on 74 crystals, 83 quadrupole couplings of various elements lay typically 10% from the measured ones, and within 25% four times in five, though small ones can be far off."}, "notes": ["The gradients are for atoms at rest. Vzz is the tensor's principal value of largest size.", "Spin–orbit coupling is left out, which can move the gradients at and beside Tl and Te. In our tests it moved some heavy elements' by next to nothing, and Bi's in Bi₂Se₃ by over half.", "We haven't compared a gradient at Tl with measurement, so the known error doesn't cover it."], "caution": "The crystal's structure or ground state is in some doubt; see the notes after the results.", "structure": {"cell": {"a": 10.645, "b": 8.373, "c": 5.107, "beta": 116.37}, "sites": [["Tl", "4i", 0.3211, 0, 0.6681], ["Te", "2a", 0, 0, 0], ["Se", "8j", 0.0924, 0.2417, 0.7423]], "relaxed_in": "r²SCAN+rVV10", "starting_structure": "a calculated one, made by putting other elements into a structure from the Materials Project or the Crystallography Open Database and relaxing it with the learned potential PET-OMat"}, "values": {"sites": {"Tl": {"Vzz_1e21_V_per_m2": -5.7, "asymmetry": 0.04}, "Te": {"Vzz_1e21_V_per_m2": -99.5, "asymmetry": 0.01}, "Se": {"Vzz_1e21_V_per_m2": 45.5, "asymmetry": 0.73, "Vzz_axis": "towards a neighbouring Se"}}}, "ground_state": {"method": "r²SCAN+rVV10", "program": "dft", "energy_above_hull_meV_per_atom": 13, "magnetic_order": "none"}, "notes_on_the_results": {"notes": ["By Löwdin's projections, Se's p orbital along the axis of Vzz holds 1.06 electrons, and the two across it 1.60 each on average. These counts move charge from anions to cations, so they compare only between sites with like neighbours, and to about 0.03 electron. In our tests such counts followed large changes of a gradient, but not always those of about 10%.", "The remaining notes are on the crystal's structure and ground state.", "Learned potentials relaxed some other structures of this formula and put them higher, and DFT didn't calculate them, so one may still be lower.", "In r²SCAN+rVV10, a gap as narrow as this crystal's is often half the real one, or less."]}, "run_times": {"this_property": ["r²SCAN+rVV10 single point with electric field gradients (7 atoms, 196 k-points): 21 s on 4 vCPUs (Intel Xeon).", "r²SCAN+rVV10 single point (7 atoms, 196 k-points): 35 s on 4 vCPUs (Intel Xeon).", "Together these used 3.7 vCPU-minutes."]}}